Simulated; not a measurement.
{"material": "amorphous B₂O₃ on monolayer MoTe₂", "family": "amorphous insulators on monolayer channels", "design": {"channel": "MoTe2", "host": "B", "guest": null, "share": 0.3, "nitrogen": 0}, "what": "one periodic stack of amorphous B₂O₃ and monolayer MoTe₂, with two interfaces", "formula": "Mo12B72H8O112Te24", "method": "A stack is periodic, with one perfect trigonal prismatic sheet of 12 formula units between the two faces of a film of the insulator. The film was melted and quenched alone by the learned potential PET-MAD, with every mass set to 25 u, and four hydrogens on each face, which extra anions balance (two H₂O in an oxide). Restraints kept it within 21 Å, the anions apart, and each hydrogen on an anion near its face. That potential, with D3's dispersion, laid the sheet on the film and set the stack's height. Then r²SCAN+rVV10 relaxed its atoms for up to about eight steps at Γ, and r²SCAN at one other k-point lined up the sheet and the film's middle by the potentials at their atoms. The insulator's edges are medians over 6 cells of the glass alone, which PET-MAD quenched and r²SCAN relaxed. They are from PBE0 with 1/ε∞ of exact exchange, in one snapshot of PET-MAD's zero-point and 300 K vibrations. The sheet is cut from the 2H crystal, as r²SCAN+rVV10 relaxes that. Its edges are the free sheet's in HSE06, each moved as spin–orbit coupling moves r²SCAN's. The code is our DFT code, but for the crystal, the spin–orbit shifts and the glass's ε∞, which are VASP's.", "check_against_measurements": {"summary": "This method failed its check, against 20 barriers for holes by photoemission on MoS₂ and WS₂ of one or more layers. A change of insulator was 1.31 eV off (root mean square), where 0.5 was allowed and predicting no change gives 1.28. The values were 1.0 eV off, and the worst, one each of TiO₂ and ZnO, 2.5 eV. Three changes of channel on silica were 0.95 eV off, against 0.57. Six conduction edges by internal photoemission were from 0.4 eV too low to 1.4 eV too high. These figures are from before hydrogen was tethered to the anions in the melt. The channel's gap, which the barrier for electrons subtracts, is unchecked, as are the density, the permittivity and the bonds.", "properties": {}}, "caveats": ["The barriers rest on the dipoles of the film's faces, which the potential and the assumed amount of hydrogen set, and the standard errors leave that out. The potential feels no long-range field, and nothing keeps a film unpolarised. So a stack's barriers are for the film's middle, between faces whose own can differ by 2 eV. An insulator that is grown on a sheet may meet it quite differently, and its screening of the sheet's gap isn't included.", "A stack has a gap if r²SCAN gives it over 0.3 eV at its one k-point. The others are averaged in, and the mean is unsound if they are the majority.", "By our own rule, a cell is partly crystallised if its cations' strongest Bragg peak is over half a perfect crystal's. Glassy ones have 0.15 to 0.4 of it, and some lie between.", "The hybrid's gaps of these glasses can miss those of real films by about 2 eV either way. Silica's is 9.9 eV against a measured 8.9 (Afanas'ev and Stesmans, 2000).", "The quick quench leaves defects in some films, such as molecules of water, or silicon with under four anions."], "this_stack": {"electron_barrier_ev": 2.726, "hole_barrier_ev": 6.285, "r2scan_gap_at_one_k_point_ev": 1.536}, "mean_of_all_stacks": {"electron_barrier_ev": 3.037, "hole_barrier_ev": 5.974, "percent_with_a_gap": 100.0}, "partly_crystallised": false, "strongest_bragg_peak_of_the_cations": 0.135, "closest_pair_across_without_hydrogen": {"atoms": "Te–O", "angstrom": 3.38}, "hydrogens_on_no_anion": 0, "quench_ps": 14.7, "structure_from_learned_potential": {"lattice_angstrom": [[12.271, 0.0, 0.0], [-6.135, 10.627, 0.0], [0.0, 0.0, 27.828]], "sites_fractional": [["Mo", 0.1591, 0.6458, 0.0729], ["Te", 0.8253, 0.3122, 0.0076], ["Te", 0.8279, 0.3138, 0.1368], ["Mo", 0.3272, 0.9793, 0.0728], ["Te", 0.9937, 0.645, 0.007], ["Te", 0.9929, 0.6468, 0.1373], ["Mo", 0.1599, 0.1458, 0.0717], ["Te", 0.826, 0.8123, 0.0069], ["Te", 0.8276, 0.8124, 0.1357], ["Mo", 0.3264, 0.4793, 0.0726], ["Te", 0.9929, 0.1451, 0.0072], ["Te", 0.9939, 0.1467, 0.1364], ["Mo", 0.4933, 0.8129, 0.0743], ["Te", 0.16, 0.4799, 0.0078], ["Te", 0.1586, 0.4774, 0.136], ["Mo", 0.4932, 0.3127, 0.0723], ["Te", 0.1613, 0.979, 0.0071], ["Te", 0.1588, 0.9777, 0.1356], ["Mo", 0.6603, 0.6463, 0.0722], ["Te", 0.3269, 0.3132, 0.0074], ["Te", 0.3259, 0.3119, 0.1366], ["Mo", 0.8266, 0.9793, 0.0721], ["Te", 0.4926, 0.6475, 0.0094], ["Te", 0.4934, 0.6446, 0.1377], ["Mo", 0.6598, 0.1461, 0.0729], ["Te", 0.3271, 0.8113, 0.0098], ["Te", 0.3253, 0.8123, 0.1383], ["Mo", 0.8275, 0.4803, 0.0721], ["Te", 0.4934, 0.1453, 0.008], ["Te", 0.4929, 0.1466, 0.1375], ["Mo", 0.9932, 0.8116, 0.0711], ["Te", 0.6601, 0.4796, 0.0073], ["Te", 0.6601, 0.4796, 0.1366], ["Mo", 0.9926, 0.3121, 0.0716], ["Te", 0.6582, 0.9783, 0.0086], ["Te", 0.6615, 0.9804, 0.138], ["O", 0.2985, 0.4537, 0.6448], ["O", 0.8853, 0.701, 0.8872], ["B", 0.1493, 0.4566, 0.7783], ["O", 0.5078, 0.0204, 0.5147], ["O", 0.3068, 0.5959, 0.2344], ["O", 0.408, 0.293, 0.5126], ["B", 0.2695, 0.502, 0.5067], ["O", 0.4825, 0.8063, 0.757], ["O", 0.9809, 0.9642, 0.2393], ["B", 0.094, 0.3599, 0.2741], ["O", 0.3726, 0.8332, 0.6594], ["O", 0.1363, 0.9322, 0.4552], ["O", 0.3048, 0.9704, 0.6911], ["B", 0.9237, 0.5045, 0.3367], ["B", 0.2652, 0.921, 0.7366], ["O", 0.677, 0.2625, 0.6713], ["O", 0.9404, 0.9531, 0.3999], ["O", 0.4189, 0.1602, 0.2891], ["O", 0.7069, 0.5241, 0.8518], ["O", 0.3797, 0.5334, 0.3591], ["B", 0.0837, 0.7066, 0.6116], ["B", 0.3102, 0.3955, 0.7541], ["O", 0.1024, 0.799, 0.8979], ["O", 0.0156, 0.0279, 0.5404], ["B", 0.1893, 0.182, 0.7173], ["O", 0.5054, 0.0107, 0.863], ["O", 0.282, 0.3083, 0.36], ["B", 0.2394, 0.9995, 0.4817], ["O", 0.1759, 0.6792, 0.2557], ["O", 0.6097, 0.3747, 0.5455], ["O", 0.3122, 0.6116, 0.8816], ["O", 0.7417, 0.9026, 0.4324], ["B", 0.4338, 0.9013, 0.8862], ["O", 0.4886, 0.6569, 0.6198], ["B", 0.5108, 0.7606, 0.3095], ["O", 0.3557, 0.0377, 0.4684], ["B", 0.0079, 0.8552, 0.6278], ["B", 0.0724, 0.385, 0.4547], ["O", 0.7187, 0.6338, 0.6617], ["O", 0.5621, 0.1742, 0.4512], ["O", 0.6109, 0.4087, 0.3818], ["O", 0.1757, 0.6812, 0.6231], ["B", 0.4366, 0.6995, 0.8924], ["B", 0.3727, 0.7951, 0.7741], ["B", 0.9092, 0.8293, 0.404], ["O", 0.7638, 0.8448, 0.2512], ["O", 0.74, 0.1499, 0.446], ["B", 0.8592, 0.9912, 0.4165], ["O", 0.305, 0.7172, 0.8115], ["B", 0.9291, 0.9022, 0.5504], ["B", 0.5699, 0.2633, 0.8016], ["B", 0.2577, 0.6115, 0.838], ["B", 0.5373, 0.3694, 0.5069], ["O", 0.3355, 0.439, 0.5072], ["O", 0.4134, 0.0079, 0.3416], ["O", 0.6568, 0.6812, 0.5637], ["B", 0.2955, 0.0545, 0.5717], ["O", 0.9056, 0.1172, 0.4198], ["O", 0.7384, 0.3166, 0.4051], ["B", 0.2747, 0.7147, 0.6535], ["O", 0.0931, 0.4574, 0.2518], ["O", 0.1689, 0.9245, 0.7576], ["B", 0.7224, 0.7845, 0.442], ["O", 0.2106, 0.1311, 0.2369], ["B", 0.344, 0.9246, 0.3763], ["B", 0.3696, 0.428, 0.3764], ["O", 0.0732, 0.7923, 0.2731], ["O", 0.6502, 0.0404, 0.8016], ["O", 0.4822, 0.485, 0.5988], ["B", 0.1025, 0.4843, 0.3739], ["B", 0.895, 0.5725, 0.563], ["O", 0.3553, 0.9887, 0.5736], ["B", 0.6553, 0.8096, 0.2761], ["O", 0.5343, 0.7051, 0.817], ["B", 0.6819, 0.2159, 0.4345], ["O", 0.3229, 0.3976, 0.8774], ["O", 0.2836, 0.1214, 0.607], ["B", 0.3969, 0.9498, 0.671], ["O", 0.3926, 0.8226, 0.5561], ["O", 0.2407, 0.9402, 0.8385], ["B", 0.9855, 0.9869, 0.6957], ["O", 0.5161, 0.049, 0.6642], ["B", 0.5527, 0.1749, 0.665], ["B", 0.5618, 0.0652, 0.8205], ["O", 0.95, 0.2986, 0.4645], ["O", 0.3158, 0.865, 0.902], ["O", 0.826, 0.8508, 0.5222], ["O", 0.4431, 0.4281, 0.4139], ["B", 0.5683, 0.7793, 0.7765], ["B", 0.7561, 0.4461, 0.8446], ["B", 0.3139, 0.3206, 0.5121], ["O", 0.8662, 0.9123, 0.7123], ["B", 0.9831, 0.1509, 0.3016], ["B", 0.355, 0.7668, 0.4303], ["B", 0.7316, 0.4599, 0.5521], ["O", 0.2272, 0.2698, 0.7539], ["B", 0.1288, 0.1082, 0.8458], ["O", 0.5444, 0.8016, 0.2599], ["B", 0.3422, 0.1691, 0.6516], ["O", 0.324, 0.7757, 0.4775], ["O", 0.218, 0.8887, 0.382], ["B", 0.8739, 0.9468, 0.264], ["O", 0.8797, 0.0316, 0.296], ["O", 0.0172, 0.6542, 0.5704], ["O", 0.6449, 0.7156, 0.4796], ["O", 0.0631, 0.7861, 0.6399], ["B", 0.3335, 0.6194, 0.3636], ["O", 0.4833, 0.8248, 0.8972], ["O", 0.5211, 0.6557, 0.8969], ["O", 0.1477, 0.449, 0.4929], ["O", 0.3457, 0.6612, 0.4138], ["O", 0.3348, 0.8725, 0.7567], ["B", 0.1223, 0.8752, 0.4095], ["O", 0.1431, 0.1854, 0.8789], ["O", 0.1026, 0.4062, 0.6733], ["O", 0.0376, 0.4027, 0.7543], ["O", 0.2763, 0.1918, 0.685], ["O", 0.1074, 0.026, 0.8154], ["B", 0.0994, 0.0503, 0.2393], ["O", 0.4373, 0.4498, 0.7469], ["O", 0.2633, 0.4749, 0.7617], ["O", 0.8099, 0.4683, 0.5903], ["B", 0.1365, 0.9139, 0.8071], ["B", 0.1362, 0.1013, 0.5307], ["O", 0.6378, 0.4764, 0.7301], ["O", 0.6281, 0.7729, 0.3234], ["O", 0.083, 0.1658, 0.3276], ["O", 0.4682, 0.2151, 0.6576], ["O", 0.9813, 0.2466, 0.2771], ["O", 0.8918, 0.3382, 0.6883], ["B", 0.5226, 0.4108, 0.7535], ["O", 0.6832, 0.8197, 0.7572], ["B", 0.4125, 0.5269, 0.6244], ["O", 0.9797, 0.583, 0.299], ["O", 0.3306, 0.6184, 0.5281], ["B", 0.7779, 0.926, 0.7366], ["O", 0.2009, 0.5699, 0.3487], ["B", 0.7067, 0.7453, 0.5226], ["O", 0.2768, 0.6195, 0.6783], ["O", 0.7153, 0.7183, 0.8573], ["O", 0.0641, 0.0983, 0.7179], ["B", 0.7215, 0.0924, 0.7605], ["O", 0.9494, 0.8359, 0.5842], ["O", 0.502, 0.3148, 0.7829], ["O", 0.1903, 0.2223, 0.519], ["B", 0.4192, 0.9416, 0.5471], ["B", 0.6773, 0.5578, 0.6944], ["B", 0.7155, 0.397, 0.3784], ["O", 0.0013, 0.8003, 0.3949], ["O", 0.3325, 0.9503, 0.2616], ["O", 0.403, 0.725, 0.3296], ["O", 0.8004, 0.4687, 0.344], ["O", 0.7856, 0.0412, 0.7391], ["O", 0.6812, 0.3289, 0.8259], ["B", 0.7715, 0.6484, 0.8652], ["B", 0.0024, 0.7678, 0.8672], ["O", 0.2179, 0.0399, 0.5294], ["O", 0.877, 0.4834, 0.8565], ["O", 0.7924, 0.7404, 0.4194], ["O", 0.0255, 0.9518, 0.6564], ["O", 0.7317, 0.1994, 0.7427], ["O", 0.1193, 0.4142, 0.4092], ["O", 0.5203, 0.1373, 0.7979], ["O", 0.1525, 0.5028, 0.8239], ["O", 0.1996, 0.3704, 0.2945], ["B", 0.3869, 0.0399, 0.2976], ["O", 0.0207, 0.8039, 0.8206], ["B", 0.0099, 0.3816, 0.7057], ["O", 0.9812, 0.4583, 0.3658], ["B", 0.2246, 0.4953, 0.6659], ["O", 0.3991, 0.8759, 0.4039], ["B", 0.5468, 0.4189, 0.4197], ["B", 0.3472, 0.7341, 0.5195], ["B", 0.8653, 0.1896, 0.4426], ["B", 0.2207, 0.8718, 0.8785], ["B", 0.4805, 0.0783, 0.4787], ["B", 0.075, 0.6826, 0.2772], ["O", 0.5931, 0.4244, 0.4655], ["B", 0.595, 0.6924, 0.8558], ["B", 0.768, 0.2648, 0.7002], ["B", 0.1942, 0.5788, 0.25], ["B", 0.1919, 0.2836, 0.3276], ["B", 0.5571, 0.6164, 0.5917], ["O", 0.8179, 0.564, 0.5244], ["H", 0.3237, 0.8697, 0.2698], ["H", 0.3776, 0.6801, 0.2385], ["H", 0.1539, 0.858, 0.2612], ["H", 0.3764, 0.1693, 0.2615], ["H", 0.3962, 0.4187, 0.8966], ["H", 0.2214, 0.2783, 0.88], ["H", 0.9035, 0.4252, 0.8462], ["H", 0.3065, 0.4675, 0.8818]]}, "structure_after_r2scan": {"lattice_angstrom": [[12.271, 0.0, 0.0], [-6.135, 10.627, 0.0], [0.0, 0.0, 27.828]], "sites_fractional": [["Mo", 0.1657, 0.5993, 0.0705], ["Te", 0.8332, 0.267, 0.0047], ["Te", 0.8337, 0.2674, 0.1341], ["Mo", 0.3339, 0.9349, 0.0696], ["Te", 0.0013, 0.6002, 0.0046], ["Te", 0.9994, 0.6006, 0.1347], ["Mo", 0.1672, 0.1003, 0.0694], ["Te", 0.8335, 0.7667, 0.0046], ["Te", 0.8336, 0.7657, 0.1336], ["Mo", 0.3328, 0.4338, 0.07], ["Te", 0.0001, 0.0999, 0.0047], ["Te", 0.0007, 0.1014, 0.1335], ["Mo", 0.5013, 0.7673, 0.0705], ["Te", 0.1666, 0.4343, 0.0052], ["Te", 0.1653, 0.4316, 0.1346], ["Mo", 0.5019, 0.2673, 0.069], ["Te", 0.1675, 0.9342, 0.0047], ["Te", 0.1664, 0.9332, 0.1341], ["Mo", 0.6665, 0.5994, 0.0693], ["Te", 0.3343, 0.2679, 0.0053], ["Te", 0.3351, 0.2671, 0.1339], ["Mo", 0.8336, 0.9332, 0.0695], ["Te", 0.4991, 0.6, 0.0057], ["Te", 0.5007, 0.5997, 0.1349], ["Mo", 0.6671, 0.0999, 0.0695], ["Te", 0.3329, 0.7655, 0.0067], ["Te", 0.3338, 0.7684, 0.1346], ["Mo", 0.834, 0.4344, 0.0693], ["Te", 0.5007, 0.0993, 0.0045], ["Te", 0.5011, 0.1011, 0.1342], ["Mo", 0.0008, 0.7667, 0.069], ["Te", 0.668, 0.4342, 0.0043], ["Te", 0.667, 0.4334, 0.134], ["Mo", 1.0, 0.2671, 0.0691], ["Te", 0.667, 0.9328, 0.0051], ["Te", 0.6684, 0.9345, 0.1348], ["O", 0.2956, 0.4699, 0.6476], ["O", 0.8722, 0.693, 0.8647], ["B", 0.149, 0.4684, 0.7794], ["O", 0.5188, 0.0369, 0.5105], ["O", 0.3027, 0.5855, 0.2392], ["O", 0.413, 0.2988, 0.521], ["B", 0.2824, 0.5144, 0.5152], ["O", 0.4544, 0.8294, 0.7508], ["O", 0.9784, 0.9425, 0.24], ["B", 0.0777, 0.3639, 0.2777], ["O", 0.3775, 0.8534, 0.6561], ["O", 0.1358, 0.9371, 0.4561], ["O", 0.3182, 0.9922, 0.6923], ["B", 0.9439, 0.5459, 0.3499], ["B", 0.256, 0.9377, 0.7348], ["O", 0.6777, 0.2848, 0.671], ["O", 0.9417, 0.9748, 0.4092], ["O", 0.3641, 0.1387, 0.3102], ["O", 0.687, 0.5233, 0.8315], ["O", 0.3669, 0.508, 0.3746], ["B", 0.1038, 0.7167, 0.603], ["B", 0.2981, 0.4015, 0.7474], ["O", 0.0866, 0.7913, 0.8836], ["O", 0.025, 0.0296, 0.5482], ["B", 0.1767, 0.1846, 0.7124], ["O", 0.4855, 0.0149, 0.8526], ["O", 0.2336, 0.2814, 0.3695], ["B", 0.2421, 0.0049, 0.4803], ["O", 0.1965, 0.6921, 0.2661], ["O", 0.6203, 0.3957, 0.5496], ["O", 0.3301, 0.6285, 0.8798], ["O", 0.7447, 0.9261, 0.4432], ["B", 0.4214, 0.9124, 0.8813], ["O", 0.4969, 0.6689, 0.6288], ["B", 0.5203, 0.7371, 0.3188], ["O", 0.3578, 0.0439, 0.4661], ["B", 0.0145, 0.8473, 0.6327], ["B", 0.0757, 0.4021, 0.4694], ["O", 0.732, 0.6343, 0.66], ["O", 0.5624, 0.1909, 0.4486], ["O", 0.6168, 0.4323, 0.3868], ["O", 0.2035, 0.6997, 0.6096], ["B", 0.4523, 0.7282, 0.8881], ["B", 0.3401, 0.7969, 0.7712], ["B", 0.9066, 0.8495, 0.4096], ["O", 0.7641, 0.8166, 0.2558], ["O", 0.7476, 0.1799, 0.4523], ["B", 0.8637, 0.0142, 0.428], ["O", 0.3, 0.7268, 0.8123], ["B", 0.9334, 0.9055, 0.5576], ["B", 0.5384, 0.2487, 0.7903], ["B", 0.2632, 0.6224, 0.8391], ["B", 0.5398, 0.381, 0.5123], ["O", 0.3412, 0.444, 0.5121], ["O", 0.4009, 0.9842, 0.3443], ["O", 0.6577, 0.688, 0.5699], ["B", 0.3019, 0.0554, 0.5707], ["O", 0.9132, 0.1398, 0.4348], ["O", 0.7494, 0.349, 0.4118], ["B", 0.2855, 0.7342, 0.6481], ["O", 0.0879, 0.4688, 0.258], ["O", 0.1872, 0.9813, 0.7556], ["B", 0.723, 0.8061, 0.4504], ["O", 0.2033, 0.1214, 0.2388], ["B", 0.3294, 0.9059, 0.3796], ["B", 0.3377, 0.3915, 0.3857], ["O", 0.1123, 0.8236, 0.2787], ["O", 0.6447, 0.0502, 0.7955], ["O", 0.483, 0.4943, 0.6063], ["B", 0.1081, 0.503, 0.3877], ["B", 0.9088, 0.5914, 0.5583], ["O", 0.3653, 0.9936, 0.5702], ["B", 0.6597, 0.7837, 0.2823], ["O", 0.5327, 0.7442, 0.808], ["B", 0.6885, 0.2427, 0.4379], ["O", 0.3398, 0.416, 0.8879], ["O", 0.2829, 0.1139, 0.6074], ["B", 0.4051, 0.9688, 0.6702], ["O", 0.433, 0.8462, 0.5569], ["O", 0.2334, 0.9687, 0.8382], ["B", 0.9745, 0.9828, 0.6939], ["O", 0.5236, 0.0692, 0.6621], ["B", 0.5548, 0.1937, 0.6641], ["B", 0.546, 0.0646, 0.811], ["O", 0.9538, 0.3168, 0.4811], ["O", 0.3024, 0.8725, 0.8965], ["O", 0.8294, 0.8596, 0.5301], ["O", 0.4124, 0.3692, 0.4173], ["B", 0.5482, 0.8062, 0.7656], ["B", 0.7291, 0.4398, 0.8251], ["B", 0.3178, 0.3253, 0.5182], ["O", 0.8484, 0.9201, 0.7025], ["B", 0.9619, 0.1456, 0.2919], ["B", 0.3524, 0.7584, 0.4386], ["B", 0.7432, 0.481, 0.5527], ["O", 0.2091, 0.2778, 0.7464], ["B", 0.127, 0.1507, 0.8383], ["O", 0.5446, 0.7696, 0.2684], ["B", 0.3387, 0.1716, 0.6514], ["O", 0.3239, 0.7748, 0.4857], ["O", 0.2044, 0.8732, 0.385], ["B", 0.8688, 0.9306, 0.2594], ["O", 0.8645, 0.029, 0.2792], ["O", 0.0331, 0.6703, 0.5621], ["O", 0.645, 0.7345, 0.4876], ["O", 0.0807, 0.7846, 0.6365], ["B", 0.3379, 0.6079, 0.3761], ["O", 0.482, 0.8483, 0.895], ["O", 0.5482, 0.6996, 0.8869], ["O", 0.1585, 0.4669, 0.5059], ["O", 0.3567, 0.6558, 0.4264], ["O", 0.2653, 0.839, 0.7538], ["B", 0.1145, 0.877, 0.4105], ["O", 0.1424, 0.244, 0.8625], ["O", 0.1006, 0.4295, 0.675], ["O", 0.0355, 0.4204, 0.7564], ["O", 0.2672, 0.1941, 0.6819], ["O", 0.1017, 0.0554, 0.8142], ["B", 0.0947, 0.034, 0.2398], ["O", 0.4241, 0.4507, 0.7381], ["O", 0.2592, 0.4855, 0.7586], ["O", 0.8291, 0.49, 0.5879], ["B", 0.1379, 0.9521, 0.8038], ["B", 0.143, 0.1043, 0.535], ["O", 0.6228, 0.4693, 0.7243], ["O", 0.6404, 0.755, 0.331], ["O", 0.048, 0.1528, 0.3248], ["O", 0.4666, 0.2294, 0.6575], ["O", 0.9691, 0.2492, 0.2707], ["O", 0.8928, 0.3706, 0.6898], ["B", 0.5028, 0.4038, 0.7443], ["O", 0.6514, 0.8392, 0.7382], ["B", 0.4143, 0.5393, 0.6308], ["O", 0.0069, 0.6234, 0.3132], ["O", 0.3547, 0.6313, 0.536], ["B", 0.7623, 0.9413, 0.7253], ["O", 0.2096, 0.5768, 0.3617], ["B", 0.7082, 0.7573, 0.5298], ["O", 0.2742, 0.6404, 0.6775], ["O", 0.7098, 0.7241, 0.8327], ["O", 0.0508, 0.1013, 0.711], ["B", 0.7207, 0.1094, 0.7564], ["O", 0.9491, 0.8364, 0.5915], ["O", 0.4714, 0.2989, 0.7697], ["O", 0.1947, 0.2264, 0.525], ["B", 0.4395, 0.9566, 0.5448], ["B", 0.6768, 0.5544, 0.6907], ["B", 0.7284, 0.4324, 0.3857], ["O", 0.9928, 0.816, 0.3959], ["O", 0.3671, 0.9833, 0.2602], ["O", 0.4171, 0.7057, 0.3417], ["O", 0.8197, 0.514, 0.3555], ["O", 0.7858, 0.0616, 0.7333], ["O", 0.6421, 0.3146, 0.8183], ["B", 0.7595, 0.6488, 0.8432], ["B", 0.9934, 0.7744, 0.8516], ["O", 0.2245, 0.0445, 0.529], ["O", 0.8537, 0.479, 0.8241], ["O", 0.7909, 0.7616, 0.4266], ["O", 0.0267, 0.9253, 0.6686], ["O", 0.7357, 0.2213, 0.7418], ["O", 0.1146, 0.427, 0.4232], ["O", 0.4987, 0.1249, 0.783], ["O", 0.1603, 0.5106, 0.8257], ["O", 0.1709, 0.3694, 0.3066], ["B", 0.376, 0.0363, 0.3048], ["O", 0.0216, 0.8357, 0.8088], ["B", 0.009, 0.4058, 0.7077], ["O", 0.9938, 0.4967, 0.3815], ["B", 0.2228, 0.5151, 0.6672], ["O", 0.3823, 0.8577, 0.4087], ["B", 0.536, 0.4117, 0.4237], ["B", 0.3682, 0.7457, 0.5259], ["B", 0.8713, 0.2135, 0.4553], ["B", 0.2082, 0.8812, 0.8724], ["B", 0.484, 0.091, 0.4755], ["B", 0.1041, 0.7101, 0.2867], ["O", 0.587, 0.4347, 0.4698], ["B", 0.6012, 0.7218, 0.842], ["B", 0.7698, 0.2904, 0.7002], ["B", 0.1986, 0.5838, 0.2564], ["B", 0.1534, 0.2694, 0.3341], ["B", 0.5619, 0.6259, 0.5997], ["O", 0.8238, 0.5838, 0.5231], ["H", 0.3764, 0.9098, 0.2618], ["H", 0.3814, 0.6638, 0.2428], ["H", 0.1888, 0.8771, 0.2608], ["H", 0.3318, 0.1576, 0.2814], ["H", 0.3667, 0.4016, 0.9189], ["H", 0.2345, 0.3251, 0.8756], ["H", 0.8727, 0.4136, 0.8167], ["H", 0.3365, 0.4947, 0.8898]]}, "definitions": "The barrier for holes is the channel's valence edge less the insulator's, and that for electrons is the insulator's conduction edge less the channel's. By our own rule, the glass's valence edge passes over one filled level for every 20 anions, which in oxides usually puts it 0.2 to 0.7 eV under the highest, and with nitrogen can put it further. Its conduction edge passes over up to as many empty levels that are spread over fewer than ten atoms.", "run_times": ["r²SCAN and HSE06 on the channel in our DFT code, 2 runs (3 to 12 atoms): 17 to 235 s each on 16 vCPUs (AMD EPYC, Intel Xeon).", "melt, quench and vibrations of the glass with PET-MAD, 6 runs (130 atoms): 1,594 to 1,760 s each on 4 vCPUs (Intel Xeon).", "r²SCAN relaxation of the glass in our DFT code, 6 runs (130 atoms): 505 to 1,236 s each on 16 vCPUs (AMD EPYC, Intel Xeon).", "levels of the glass in our DFT code, once with HSE06 and twice with dielectric-dependent PBE0, 6 runs (130 atoms): 222 to 370 s each on 16 vCPUs (AMD EPYC, Intel Xeon).", "melt and quench of the film with PET-MAD, 16 runs (192 atoms): 2,546 to 3,431 s each on 4 vCPUs (AMD EPYC).", "relaxation of the sheet on the film with PET-MAD and D3, 16 runs (228 atoms): 662 to 949 s each on 4 vCPUs (AMD EPYC).", "r²SCAN+rVV10 relaxation of the stack in our DFT code, 16 runs (228 atoms): 92 to 253 s each on 16 vCPUs (AMD EPYC, Intel Xeon)."]}